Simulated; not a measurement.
{"conductor": "Cu (fcc)", "boundary": "Σ9 (111)/(-1-15)[1-10] asymmetric tilt boundary", "disorientation_deg": 38.9, "guest": "Ta", "series": ["The resistance that guests add to the Σ9 (111)/(-1-15)[1-10] asymmetric tilt boundary of Cu (fcc)", "The resistance that Ta adds to conductors' grain boundaries"], "method": "Landauer transmission at zero bias between two semi-infinite perfect crystals, from plane-wave PAW DFT in our DFT code, in r²SCAN, PBEsol and LAK (the meta-GGA of Lebeda, Aschebrock and Kümmel), all on one structure. The junction's potential comes from a slab of 158 atoms, with about 15 Å or more of each crystal, k-points that span 38 Å or more, a Gaussian smearing of 0.1 eV and no search for lower electronic states. Each crystal's potential comes from a bulk run of its own. The plane waves fade out smoothly around 450 eV in r²SCAN, 360 eV in PBEsol and 570 eV in LAK. The conductance per area, G, is averaged over the electrons' energies at 300 K, with the atoms at rest, and is summed over 788 inequivalent k-points in r²SCAN, which the program refined. With G₁ and G₂ the perfect crystals' ballistic conductances, the specific resistance is 1/G − (1/G₁ + 1/G₂)/2, a formula that takes the arriving electrons' directions to be randomised. 1 fΩ m² is 10⁻¹⁵ Ω m². Those sizes and methods are of the cell with 3.01 guests per nm². The clean boundary has the same cutoffs, in its own repeat.", "structure_found_by": "The clean boundary is flat, ordered and at 0 K. 11,649 trials on interatomic potentials, ranked by the learned potential PET-MAD, proposed its forms. r²SCAN relaxed the best in a periodic bicrystal, whose boundaries are about 13 Å apart, and this is the lowest that ended soundly, or the simplest that ties with it. It was then set between two perfect crystals at r²SCAN's lattice, which were held at the offset of that bicrystal's grains, and r²SCAN relaxed the 25 Å between them again, in a slab with about 7 Å or more of each. At 1.0 guests per nm², a learned potential proposed the guest's sites, r²SCAN relaxed 7 of them, and the lowest sound one was taken. Each denser cell starts from that site in a smaller repeat, with no new search, so it needn't be the lowest form at its coverage, and whether it would form wasn't calculated. Every cell was relaxed as a bicrystal with guests at one of its two boundaries, whose grains could part and slide, and then between perfect crystals as the clean one was. The guests are an ordered array, and not a random one. The dilute guest had no moment over 0.1 μB, so no cell has spin.", "tests": "On 15 ordered grain boundaries in 11 conductors, 25 Å of each crystal in the slab changed the resistance by at most 0.5%. Relaxing a region about 10 Å thicker around each of those boundaries changed its resistance by at most 2%. As a second code, SIESTA with TBtrans repeated 200 of our smaller ordered boundaries in PBEsol, on the same structures and by the same formula. Of those, 95 had a guest, and 183 were drawn at random. It gave no result on 2 more. Our DFT code's whole resistance differed from SIESTA's by a median 1.3%, and by at most 20%. In seven null tests, in which the guest was the host's own atom in a shaken supercell, the resistance came within 1.5% of the clean boundary's, and our margin for a real change is twice that. Without the refined run, what the guests add in the main method moved by a median 0.2% of the clean boundary's resistance, and by at most 3%, in 51 cells of 19 cases. A null test at copper's coherent twin was then 3.6% off, so without that run the margin is 7% at a boundary that reflects under a tenth.", "lab_check": "We found no usable measurement of what a known amount of an impurity adds to a boundary's resistance. On elemental metals' clean boundaries this method missed its lab check, as in earlier studies, since real polycrystals resisted up to several times as much.", "doubts": ["Some of these results are doubtful; see the notes after them."], "the_dilute_site": {"about": "In r²SCAN, PBEsol and RPBE, on r²SCAN's structures, scaled to each method's lattice, at a fixed length and at 0 K. A negative energy favours the boundary over the guest's lowest site in the bulk. In 20 tests, twice the area moved such an energy by about 0.04 eV on average (3 to 6% of the mean size), and by 0.2 eV at most. The lab check above isn't of these energies.", "sort": "in place of Cu", "distance_from_the_boundary's_plane_A": 1.08, "segregation_energy_eV": {"r²SCAN": -0.47, "PBEsol": -0.49, "RPBE": -0.35}}, "by_coverage": [{"guests_per_nm2": 1.0, "no_result": "In the relaxation a grain distorted to its middle."}, {"guests_per_nm2": 3.01, "guests'_spacing_along_their_rows_and_between_those_A": [2.5, 13.1], "doubts": ["Some of these results are doubtful; see the notes after them."], "results": {"r²SCAN": {"specific_resistance_fOhm_m2": 0.443, "conductance_per_fOhm_m2": 0.75, "perfect_crystal's_ballistic_conductance_per_fOhm_m2": {"lower grain": 1.12, "upper grain": 1.13}, "percent_of_channels_reflected": {"lower grain": 32.8, "upper grain": 33.7}, "percent_that_must_reflect_for_want_of_a_channel_at_the_same_wavevector_of_this_cell": {"lower grain": 4.0, "upper grain": 6.0}, "program's_estimate_of_the_k_sum's_error_in_the_conductance_percent": 0.4}, "PBEsol": {"specific_resistance_fOhm_m2": 0.445, "conductance_per_fOhm_m2": 0.7495, "perfect_crystal's_ballistic_conductance_per_fOhm_m2": {"lower grain": 1.11, "upper grain": 1.13}, "percent_of_channels_reflected": {"lower grain": 32.8, "upper grain": 33.9}, "percent_that_must_reflect_for_want_of_a_channel_at_the_same_wavevector_of_this_cell": {"lower grain": 4.0, "upper grain": 6.0}, "program's_estimate_of_the_k_sum's_error_in_the_conductance_percent": 0.5}, "LAK": {"specific_resistance_fOhm_m2": 0.446, "conductance_per_fOhm_m2": 0.7476, "perfect_crystal's_ballistic_conductance_per_fOhm_m2": {"lower grain": 1.12, "upper grain": 1.13}, "percent_of_channels_reflected": {"lower grain": 33.0, "upper grain": 33.7}, "percent_that_must_reflect_for_want_of_a_channel_at_the_same_wavevector_of_this_cell": {"lower grain": 4.0, "upper grain": 5.0}, "program's_estimate_of_the_k_sum's_error_in_the_conductance_percent": 0.4}}, "clean_boundary's_specific_resistance_fOhm_m2": {"r²SCAN": 0.143, "PBEsol": 0.144, "LAK": 0.146}, "added_resistance_fOhm_m2": {"r²SCAN": 0.3, "PBEsol": 0.301, "LAK": 0.3}, "added_as_percent_of_the_clean": {"r²SCAN": 211, "PBEsol": 209, "LAK": 206}, "agreement": "All 3 methods with a value have it raise the resistance, by 206% to 211%.", "in_r²SCAN": {"guest's_neighbours_within_1.25_times_its_shortest_bonds_A": {"Ta": [2.53, 2.53], "Cu": [2.71, 2.71, 2.73, 2.73, 2.82, 2.82, 2.83, 2.83, 2.87, 2.87, 2.9, 2.93]}, "widening_over_the_clean_boundary_A": 0.18, "grains'_slide_from_the_start_A": 0.36, "largest_change_in_a_distance_under_3.5_A_from_the_start_A": 0.35, "guest's_Bader_charge_e": 0.85}, "notes_on_the_results": {"doubts": ["From its start at the searched site the grains slid by 0.4 Å, and neighbours' distances changed by up to 0.3 Å. So the boundary has changed its form, and the added resistance includes that.", "In r²SCAN and PBEsol and LAK this cell or the clean one lacks the second, refined self-consistent run, so their difference is less sure."]}}], "the_boundary": {"about": "In r²SCAN, for the clean boundary in the periodic bicrystal. A bond joins atoms within 3.05 Å. An atom is disturbed if its neighbours lie, as a root mean square, over a tenth of the shortest bond from their places in either grain. The grains are distorted even in their middles, so the bicrystal's two boundaries interact. ", "lattice_constants_A": [3.576, 3.576, 3.576], "energy_J_m2": 0.731, "excess_volume_A3_per_A2": 0.14, "repeat's_area_A2": 33.2, "the_boundary's_plane_is": "no mirror or glide plane", "disturbed_atoms_per_nm2": 48.2, "net_bonds_missing_per_nm2": 6.0, "shortest_distances_A": {"bicrystal": {"Cu–Cu": 2.4}, "bulk": {"Cu–Cu": 2.53}}}, "structure_at_3.01_guests_per_nm2": {"guest's_place_among_the_atoms_between_counted_from_0": 35, "repeat_in_the_plane_A": [[2.5284, 0.0, 0.0], [0.0, 13.1378, 0.0]], "lower_crystal": {"fills_the_heights_below_A": -0.333, "vectors_A": [[-2.5284, 0.0, 0.0], [1.2642, -2.1896, 0.0], [1.2642, -0.7299, 2.0644]], "atoms_A": [["Cu", 1.9, 13.495, 4.828]]}, "atoms_between_A": [["Cu", 1.9, 1.817, 0.698], ["Cu", 0.636, 12.766, 0.698], ["Cu", 1.9, 10.579, 0.697], ["Cu", 0.636, 8.39, 0.69], ["Cu", 1.9, 6.196, 0.692], ["Cu", 0.636, 4.004, 0.698], ["Cu", 0.636, 1.096, 2.763], ["Cu", 1.9, 12.045, 2.764], ["Cu", 0.636, 9.857, 2.76], ["Cu", 1.9, 7.669, 2.745], ["Cu", 0.636, 5.472, 2.751], ["Cu", 1.9, 3.28, 2.768], ["Cu", 1.9, 0.375, 4.825], ["Cu", 0.636, 11.317, 4.829], ["Cu", 1.9, 9.129, 4.82], ["Cu", 0.636, 6.943, 4.792], ["Cu", 1.9, 4.741, 4.817], ["Cu", 0.636, 2.55, 4.843], ["Cu", 1.9, 6.221, 6.828], ["Cu", 0.636, 8.397, 6.883], ["Cu", 1.9, 10.579, 6.894], ["Cu", 0.636, 4.007, 6.896], ["Cu", 0.636, 12.8, 6.873], ["Cu", 1.9, 1.835, 6.939], ["Cu", 0.636, 5.528, 8.836], ["Cu", 1.9, 12.062, 8.874], ["Cu", 1.9, 7.682, 8.958], ["Cu", 0.636, 9.803, 8.98], ["Cu", 1.9, 3.288, 9.038], ["Cu", 0.636, 1.127, 9.036], ["Cu", 1.9, 4.947, 10.831], ["Cu", 0.636, 11.301, 10.841], ["Cu", 0.636, 7.092, 11.007], ["Cu", 1.9, 0.281, 11.035], ["Cu", 1.9, 9.247, 11.372], ["Ta", 0.636, 2.652, 11.532], ["Cu", 0.636, 5.223, 12.877], ["Cu", 1.9, 11.547, 12.878], ["Cu", 1.9, 7.473, 13.129], ["Cu", 1.9, 0.91, 13.363], ["Cu", 0.636, 9.614, 13.819], ["Cu", 1.9, 3.319, 13.968], ["Cu", 0.636, 12.337, 14.801], ["Cu", 1.9, 5.735, 14.905], ["Cu", 1.9, 8.14, 15.469], ["Cu", 0.636, 1.623, 15.426], ["Cu", 1.9, 10.548, 15.982], ["Cu", 0.636, 3.996, 16.135], ["Cu", 1.9, 13.038, 16.813], ["Cu", 0.636, 6.472, 16.898], ["Cu", 0.636, 8.911, 17.498], ["Cu", 1.9, 2.315, 17.506], ["Cu", 0.636, 11.313, 18.115], ["Cu", 1.9, 4.748, 18.204], ["Cu", 1.9, 7.212, 18.911], ["Cu", 0.636, 0.613, 18.872], ["Cu", 1.9, 9.641, 19.559], ["Cu", 0.636, 3.049, 19.567], ["Cu", 1.9, 12.051, 20.222], ["Cu", 0.636, 5.494, 20.258], ["Cu", 1.9, 1.349, 20.934], ["Cu", 0.636, 7.938, 20.953], ["Cu", 1.9, 3.788, 21.625], ["Cu", 0.636, 10.365, 21.624], ["Cu", 1.9, 6.227, 22.317], ["Cu", 0.636, 12.79, 22.302], ["Cu", 1.9, 8.664, 23.005], ["Cu", 0.636, 2.087, 22.996], ["Cu", 1.9, 11.097, 23.685], ["Cu", 0.636, 4.524, 23.685], ["Cu", 1.9, 0.39, 24.373], ["Cu", 0.636, 6.961, 24.377]], "upper_crystal": {"fills_the_heights_above_A": 24.715, "vectors_A": [[2.5284, 0.0, 0.0], [1.2642, 6.5689, 0.0], [0.0, 2.4329, 0.6881]], "atoms_A": [["Cu", 1.9, 4.772, 18.178]]}}, "notes_on_the_results": {"doubts": ["A lower candidate was set aside, since its grains had distorted to their middles or its relaxation hadn't ended."]}, "run_times": ["r²SCAN relaxation between two leads, in our DFT code (110 atoms): 19 s on one H200.", "r²SCAN relaxation of a bicrystal and its third vector, in our DFT code (216 atoms): 34 s on one H100.", "r²SCAN relaxation of a bicrystal and its third vector, in our DFT code (216 atoms): 43 s on 32 vCPUs (AMD EPYC).", "r²SCAN relaxation of a bicrystal and its third vector, in our DFT code, 2 runs (72 atoms): 71 to 187 s each on 16 vCPUs (AMD EPYC 9755, Intel Xeon).", "r²SCAN relaxation between two leads, in our DFT code (110 atoms): 284 s on 32 vCPUs (AMD EPYC).", "r²SCAN transmission in our DFT code (158 atoms): 2,597 s on 32 vCPUs (AMD EPYC 9755).", "PBEsol transmission in our DFT code (158 atoms): 2,317 s on 32 vCPUs (AMD EPYC 9755).", "LAK transmission in our DFT code (158 atoms): 3,122 s on 32 vCPUs (AMD EPYC 9755).", "r²SCAN transmission in our DFT code (158 atoms): 115 s on one H100.", "PBEsol transmission in our DFT code (158 atoms): 118 s on one H100.", "LAK transmission in our DFT code (158 atoms): 155 s on one H100."]}